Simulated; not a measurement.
{"material": "amorphous SiO₂/largely crystalline HfO₂ with an oxide layer of 50% Ge and 50% Zr", "family": "dipole layers between amorphous silica and largely crystalline hafnia", "design": {"dopant": "Ge", "codopant": "Zr", "share": 50}, "added_cations_1e14_per_cm2": {"Ge": 3.63, "Zr": 3.63}, "method": "Learned potentials made this structure. NEP89 quenched the two films, and PET-MAD relaxed them, and then, with every mass set to 25 u, melted the middle of the stack at 5000 K, held it at 3200 K for 4.5 ps, cooled it to 1400 K in 9 ps and then to 100 K, and relaxed it. r²SCAN at 500 eV (PAW, Γ point, dipole correction) then relaxed it for up to 12 steps, towards 0.12 eV/Å. Atoms tagged 0 stayed where the potentials put them, and those tagged 2 moved as one body. The undoped stacks' and crystalline oxides' values were calculated beforehand in the DFT code, with the same PAW files. A threshold shift is the vacuum step of a blank, which is the same stack with a layer of HfO₂, less this stack's.", "check_against_measurements": "This method missed its check: for six elements, differences between mean shifts were 0.32 V off, where 0.25 was allowed and predicting no change gives 0.44. That supports a large change's direction, and not its size. The other quantities are unchecked. No measured shift was compared for Ge. No measured shift was compared for Zr.", "limits": "There is no silicon channel, gate metal or fixed charge, and the layer was put at the interface by hand. The potentials have no explicit long-range electrostatics. PET-MAD's energies favour large dipoles more than r²SCAN's do, so it probably exaggerates differences between layers. The slab's free faces can set its gap. The melt's height is fixed by an assumed volume for each oxide, which the added thickness mostly repeats.", "note": "This is one small glass. Its step scatters from glass to glass by 0.6 to 1.2 V, depending on the layer, so only the mean of many is a prediction. A state's shares are as the DFT code divides it among the atoms, and another division would give other shares.", "zero_of_the_shifts": "The blank only adds HfO₂ to HfO₂, which should shift nothing, yet its vacuum step lies 0.26 ± 0.05 V from that of the stack with no layer, for an unknown cause. So the zero of these shifts is unsure by about that much, and those from the blank were mostly more negative than the measured ones. This layer's mean shift is negative from the blank and positive from the stack with no layer, so the calculation doesn't show which way it moves a threshold.", "threshold_shift_of_all_cells_V": {"mean": -0.046, "standard_error": 0.062, "cells": 127, "mean_from_the_stack_with_no_layer": 0.218}, "r2SCAN": {"vacuum_step_hafnia_less_silica_eV": -1.895, "slab_gap_eV": 3.672, "highest_filled_state_shares": {"O": 0.96, "Si": 0.01, "Hf": 0.02, "Ge": 0.0, "Zr": 0.01}, "lowest_empty_state_shares": {"O": 0.38, "Si": 0.0, "Hf": 0.14, "Ge": 0.11, "Zr": 0.37}, "threshold_shift_V": 0.793, "largest_force_left_eV_per_angstrom": 0.067, "dopants": {"Ge": {"effective_coordination_number": 3.95, "oxygen_bond_angstrom": 1.768, "share_of_its_oxygens_on_Si": 0.07, "share_of_its_oxygens_on_Hf": 0.79}, "Zr": {"effective_coordination_number": 5.14, "oxygen_bond_angstrom": 2.089, "share_of_its_oxygens_on_Si": 0.22, "share_of_its_oxygens_on_Hf": 0.67}}, "Si_O_Si_bridges": 45, "oxygens_on_one_Si": 6, "O_O_bonds": 0}, "structure_from_the_learned_potentials": {"cell_angstrom": [10.5, 10.5, 29.0], "elements": "O Si O Si O O Si Si O Si O Si O O O O Si O O O O Si Si O O O Si O O O O O Si O O O O Si O O O O Si O O Si Si Si O O O Si O O Si O O O O O O Si Si O O O O O Si Si Si Si O O O O O Hf O Hf O Hf O O O O Hf O O O Hf O O O Hf Hf O O O O O Hf O O O Hf O O O O O Hf Hf Hf Hf Hf Hf O O Hf O O O O Hf Hf O Hf O O Hf O Hf O O O O Hf Hf Hf O O O O O O Ge Zr Ge O Zr O Zr O O O O Ge Zr O O O Ge O O O O O", "tags": "110001111000001110101000011001101010100010010100000011001001111111111100121211121111221212211211111221221222122112122122212212122222111122121211111111111111111111111111", "positions_angstrom": [[1.805, 7.867, 17.735], [6.722, 3.681, 10.77], [5.775, 4.204, 5.464], [0.482, 7.724, 6.107], [7.397, 4.171, 7.474], [3.066, 3.754, 9.885], [6.416, 10.112, 11.634], [3.279, 9.579, 12.146], [5.271, 3.369, 11.606], [7.151, 4.893, 6.027], [1.87, 5.605, 8.343], [2.647, 4.184, 8.353], [4.549, 8.046, 6.365], [10.038, 4.964, 7.339], [6.609, 2.745, 9.466], [6.504, 5.317, 10.48], [6.131, 6.763, 9.784], [0.224, 9.252, 5.563], [7.508, 7.635, 9.645], [6.677, 8.81, 7.478], [6.828, 1.042, 12.281], [1.114, 0.074, 6.016], [10.056, 5.0, 5.708], [2.691, 8.866, 8.268], [0.391, 0.531, 7.384], [1.028, 6.019, 12.129], [3.644, 3.811, 11.414], [0.072, 7.45, 7.683], [1.223, 1.496, 5.234], [10.146, 6.106, 9.826], [0.183, 1.694, 12.113], [8.544, 4.627, 5.203], [3.304, 8.334, 9.708], [0.797, 4.043, 5.227], [2.716, 2.789, 12.29], [3.434, 2.932, 5.519], [6.831, 10.039, 10.016], [5.918, 7.465, 6.996], [4.088, 4.281, 7.618], [10.306, 6.548, 5.225], [2.364, 0.21, 12.869], [8.363, 1.619, 7.569], [0.286, 5.98, 8.363], [0.141, 3.817, 10.745], [2.669, 10.062, 6.069], [8.706, 4.821, 13.627], [9.507, 0.617, 8.191], [7.537, 9.067, 8.824], [5.611, 6.534, 8.289], [2.092, 7.518, 6.055], [8.942, 9.605, 8.296], [4.738, 3.371, 6.421], [7.369, 3.878, 13.659], [9.758, 1.382, 9.669], [7.131, 2.637, 7.958], [1.788, 3.089, 7.481], [8.991, 5.463, 12.141], [5.706, 2.26, 7.192], [6.842, 6.506, 6.059], [8.603, 6.123, 14.604], [4.846, 7.798, 10.178], [9.774, 2.441, 10.93], [2.498, 6.637, 11.812], [2.916, 8.016, 12.637], [3.525, 5.364, 11.958], [2.395, 7.126, 10.269], [4.861, 9.924, 12.169], [2.951, 9.652, 10.565], [1.637, 1.692, 12.896], [10.32, 5.348, 11.245], [1.808, 2.898, 5.843], [3.081, 8.616, 6.703], [9.02, 9.535, 14.44], [1.998, 9.043, 23.793], [9.369, 2.652, 19.284], [5.499, 9.041, 23.789], [4.474, 7.701, 18.365], [0.562, 7.601, 19.454], [8.756, 0.317, 20.129], [3.749, 2.644, 23.355], [1.682, 2.776, 19.71], [3.701, 1.975, 19.677], [7.33, 1.09, 18.229], [1.782, 5.512, 20.072], [3.752, 4.113, 21.964], [7.251, 4.112, 21.973], [5.927, 0.461, 16.737], [2.007, 6.6, 23.737], [4.618, 0.137, 19.424], [0.248, 4.116, 21.976], [7.248, 2.639, 23.359], [4.704, 2.252, 17.551], [5.497, 2.594, 20.216], [8.998, 6.599, 23.744], [3.699, 6.34, 19.658], [0.291, 4.244, 19.267], [4.086, 10.206, 16.72], [0.149, 9.521, 18.983], [10.394, 6.011, 18.249], [2.002, 3.792, 23.785], [7.253, 1.387, 21.773], [5.394, 7.203, 16.565], [3.757, 6.642, 21.779], [0.241, 1.39, 21.778], [3.904, 4.361, 18.873], [5.501, 5.231, 22.261], [0.246, 9.362, 21.979], [7.252, 6.64, 21.782], [9.629, 0.474, 16.991], [3.747, 9.361, 21.972], [8.997, 3.791, 23.793], [7.529, 6.254, 19.579], [9.06, 6.366, 16.484], [3.75, 7.893, 23.366], [3.18, 9.542, 18.586], [0.248, 7.895, 23.372], [8.999, 5.232, 22.269], [2.15, 0.254, 20.152], [5.5, 1.348, 23.725], [7.249, 7.892, 23.369], [3.748, 1.387, 21.773], [9.133, 4.366, 16.459], [7.251, 9.359, 21.974], [5.5, 6.597, 23.738], [0.574, 1.076, 19.136], [0.247, 2.644, 23.363], [9.001, 5.067, 20.187], [5.5, 10.475, 22.256], [0.251, 6.642, 21.787], [8.997, 9.043, 23.797], [1.997, 10.479, 22.262], [5.496, 3.79, 23.786], [8.486, 9.606, 18.504], [2.443, 8.071, 20.008], [0.337, 2.969, 17.398], [8.678, 7.911, 19.629], [1.997, 1.352, 23.73], [8.997, 10.479, 22.262], [7.392, 2.162, 19.896], [2.002, 5.232, 22.263], [7.364, 6.525, 17.602], [8.995, 1.349, 23.736], [2.629, 3.639, 16.161], [5.624, 5.798, 20.145], [9.388, 8.361, 16.921], [6.741, 9.262, 17.449], [7.31, 9.079, 14.201], [8.664, 2.58, 17.157], [5.286, 3.957, 17.835], [6.448, 10.498, 14.792], [6.417, 2.098, 13.935], [3.566, 7.332, 15.676], [0.754, 4.025, 15.61], [5.28, 5.214, 16.635], [6.55, 7.783, 15.056], [0.788, 6.157, 15.689], [8.245, 3.099, 11.219], [10.04, 9.598, 15.847], [3.039, 1.738, 16.005], [10.05, 3.944, 14.002], [7.258, 2.089, 15.836], [7.03, 3.75, 18.382], [1.885, 7.542, 16.02], [7.221, 8.936, 12.458], [2.142, 0.833, 17.792], [1.475, 1.991, 14.522], [1.159, 9.094, 15.389], [4.64, 1.9, 14.82]]}, "structure_after_r2SCAN": {"cell_angstrom": [10.5, 10.5, 29.0], "elements": "O Si O Si O O Si Si O Si O Si O O O O Si O O O O Si Si O O O Si O O O O O Si O O O O Si O O O O Si O O Si Si Si O O O Si O O Si O O O O O O Si Si O O O O O Si Si Si Si O O O O O Hf O Hf O Hf O O O O Hf O O O Hf O O O Hf Hf O O O O O Hf O O O Hf O O O O O Hf Hf Hf Hf Hf Hf O O Hf O O O O Hf Hf O Hf O O Hf O Hf O O O O Hf Hf Hf O O O O O O Ge Zr Ge O Zr O Zr O O O O Ge Zr O O O Ge O O O O O", "tags": "110001111000001110101000011001101010100010010100000011001001111111111100121211121111221212211211111221221222122112122122212212122222111122121211111111111111111111111111", "positions_angstrom": [[1.843, 7.906, 17.56], [6.738, 3.698, 10.762], [5.775, 4.204, 5.464], [0.482, 7.724, 6.107], [7.397, 4.171, 7.474], [3.081, 3.776, 9.882], [6.405, 10.152, 11.552], [3.295, 9.59, 12.125], [5.282, 3.376, 11.603], [7.151, 4.893, 6.027], [1.87, 5.605, 8.343], [2.647, 4.184, 8.353], [4.549, 8.046, 6.365], [10.038, 4.964, 7.339], [6.618, 2.754, 9.466], [6.5, 5.326, 10.475], [6.138, 6.772, 9.78], [0.224, 9.252, 5.563], [7.516, 7.641, 9.645], [6.677, 8.81, 7.478], [6.829, 1.093, 12.152], [1.114, 0.074, 6.016], [10.056, 5.0, 5.708], [2.691, 8.866, 8.268], [0.391, 0.531, 7.384], [1.055, 6.014, 12.107], [3.66, 3.828, 11.404], [0.072, 7.45, 7.683], [1.223, 1.496, 5.234], [10.159, 6.139, 9.816], [0.191, 1.703, 12.068], [8.544, 4.627, 5.203], [3.321, 8.336, 9.696], [0.797, 4.043, 5.227], [2.718, 2.803, 12.254], [3.434, 2.932, 5.519], [6.79, 10.065, 9.941], [5.918, 7.465, 6.996], [4.088, 4.281, 7.618], [10.306, 6.548, 5.225], [2.376, 0.23, 12.832], [8.363, 1.619, 7.569], [0.286, 5.98, 8.363], [0.158, 3.835, 10.7], [2.669, 10.062, 6.069], [8.701, 4.87, 13.525], [9.507, 0.617, 8.191], [7.537, 9.067, 8.824], [5.611, 6.534, 8.289], [2.092, 7.518, 6.055], [8.942, 9.605, 8.296], [4.738, 3.371, 6.421], [7.351, 3.957, 13.543], [9.768, 1.391, 9.653], [7.131, 2.637, 7.958], [1.788, 3.089, 7.481], [8.99, 5.509, 12.049], [5.706, 2.26, 7.192], [6.842, 6.506, 6.059], [8.606, 6.185, 14.476], [4.864, 7.813, 10.176], [9.785, 2.463, 10.896], [2.522, 6.642, 11.797], [2.926, 8.029, 12.615], [3.552, 5.372, 11.963], [2.429, 7.116, 10.255], [4.874, 9.948, 12.149], [2.968, 9.656, 10.548], [1.641, 1.704, 12.836], [10.346, 5.365, 11.214], [1.808, 2.898, 5.843], [3.081, 8.616, 6.703], [9.075, 9.617, 14.276], [2.005, 9.132, 23.586], [9.367, 2.744, 19.098], [5.505, 9.13, 23.582], [4.499, 7.788, 18.187], [0.577, 7.681, 19.257], [8.803, 0.41, 19.93], [3.756, 2.732, 23.148], [1.688, 2.85, 19.546], [3.704, 2.074, 19.487], [7.338, 1.154, 18.056], [1.792, 5.593, 19.876], [3.758, 4.202, 21.757], [7.257, 4.2, 21.766], [5.93, 0.53, 16.59], [2.014, 6.689, 23.531], [4.628, 0.225, 19.232], [0.255, 4.205, 21.77], [7.255, 2.728, 23.153], [4.71, 2.33, 17.373], [5.501, 2.688, 20.023], [9.005, 6.688, 23.538], [3.699, 6.426, 19.448], [0.297, 4.321, 19.088], [4.094, 10.274, 16.549], [0.175, 9.599, 18.789], [10.409, 6.076, 18.07], [2.009, 3.88, 23.578], [7.259, 1.475, 21.567], [5.427, 7.292, 16.393], [3.764, 6.73, 21.572], [0.248, 1.479, 21.572], [3.904, 4.44, 18.675], [5.508, 5.319, 22.054], [0.253, 9.45, 21.772], [7.258, 6.728, 21.576], [9.646, 0.557, 16.811], [3.754, 9.45, 21.766], [9.003, 3.879, 23.586], [7.525, 6.34, 19.395], [9.072, 6.435, 16.335], [3.757, 7.981, 23.159], [3.18, 9.627, 18.409], [0.255, 7.983, 23.166], [9.005, 5.32, 22.062], [2.158, 0.339, 19.963], [5.506, 1.436, 23.518], [7.255, 7.98, 23.162], [3.754, 1.475, 21.566], [9.17, 4.432, 16.302], [7.257, 9.447, 21.768], [5.507, 6.686, 23.532], [0.568, 1.162, 18.965], [0.254, 2.732, 23.156], [8.994, 5.153, 19.988], [5.506, 10.564, 22.049], [0.257, 6.731, 21.58], [9.003, 9.131, 23.59], [2.004, 10.567, 22.055], [5.503, 3.878, 23.579], [8.497, 9.68, 18.32], [2.447, 8.159, 19.831], [0.371, 3.036, 17.249], [8.686, 7.992, 19.436], [2.003, 1.44, 23.523], [9.004, 10.568, 22.056], [7.394, 2.259, 19.697], [2.008, 5.321, 22.056], [7.376, 6.598, 17.425], [9.001, 1.437, 23.529], [2.656, 3.716, 15.976], [5.622, 5.884, 19.945], [9.415, 8.439, 16.749], [6.741, 9.319, 17.283], [7.365, 9.156, 14.07], [8.675, 2.649, 16.97], [5.293, 4.036, 17.646], [6.51, 10.575, 14.664], [6.395, 2.167, 13.787], [3.598, 7.423, 15.492], [0.785, 4.09, 15.459], [5.302, 5.299, 16.457], [6.594, 7.856, 14.898], [0.824, 6.225, 15.506], [8.269, 3.12, 11.196], [10.082, 9.681, 15.686], [3.046, 1.799, 15.863], [10.046, 3.987, 13.87], [7.229, 2.191, 15.695], [7.037, 3.826, 18.196], [1.918, 7.603, 15.838], [7.255, 8.992, 12.336], [2.154, 0.908, 17.625], [1.448, 2.017, 14.447], [1.2, 9.172, 15.247], [4.631, 1.933, 14.664]]}, "run_times": ["melt and quench of 2 cells with the learned potential PET-MAD, 64 runs (168 atoms): 2,109 to 6,136 s each on 4 vCPUs (AMD EPYC, Intel Xeon).", "r²SCAN relaxation, 128 runs (168 atoms): 109 to 1,569 s each on 16 vCPUs (AMD EPYC, Intel Xeon).", "HSE06 single point, 4 runs (168 atoms): 424 to 1,477 s each on 16 vCPUs (AMD EPYC, Intel Xeon)."]}